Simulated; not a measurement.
{"formula": "MnNi7Sb2As2", "space_group": "I4/mmm", "property": "magnetocrystalline anisotropy and orbital moments", "method": {"name": "r²SCAN with spin–orbit coupling, in the projected form, by second variation, summed by tetrahedra", "program": "dft", "known_error": "On 20 ferromagnetic metals in our tests, given their measured structures and orders, it had the measured easy direction for 16 and the anisotropy constant within a factor of two for 10, but another order can reverse its sign. r²SCAN has no unique form for spins that can tilt. On 60 random magnets with small cells, in the DFT code but with smearing, older PAW data and coarser k-meshes, the spin–orbit part in its multicollinear form, which we trust less, differed from the projected form's by a median of 21%, and had the other sign for 6. In the projected form, second variation came within 10% of self-consistent runs for 56 of the 58 of those that had both."}, "notes": ["The anisotropy is for 0 K, and includes the dipolar energy. We haven't tested the orbital moments against measurements.", "An element's sites are numbered as they come in the structure.", "The remaining notes are on the crystal's structure and ground state.", "r²SCAN can give a metal moments that are too large, or that the real one lacks, and can choose the wrong order."], "caution": "Some of these results are doubtful; see the notes after them.", "values": {"anisotropy_constant_MJ_per_m3": -0.12, "anisotropy_energy_meV_per_magnetic_atom": -0.14, "easy_plane_at_right_angles_to": "c", "direction_is_clear_of_the_k_point_error": true, "field_that_turns_it_out_of_the_plane_T": 1.1, "spin_magnetisation_T": 0.27, "orbital_moments_μB": {"spins along c": {"Mn": 0.017, "Ni1": 0.025, "Ni3": 0.003}, "spins along a": {"Mn": 0.015, "Ni1": 0.016, "Ni3": 0.0}}}, "structure": {"cell": {"a": 3.584, "c": 28.3}, "sites": [["Mn", "2a", 0, 0, 0], ["Ni", "2b", 0, 0, 0.5], ["Ni", "4e", 0, 0, 0.3042], ["Ni", "8g", 0, 0.5, 0.063], ["Sb", "4e", 0, 0, 0.2121], ["As", "4e", 0, 0, 0.3859]], "relaxed_in": "r²SCAN", "starting_structure": "a calculated one from the Alexandria database"}, "ground_state": {"method": "r²SCAN", "program": "dft", "energy_above_hull_meV_per_atom": 95, "magnetic_order": "ferromagnetic", "kind_of_order_is_decided_in_this_method": false}, "notes_on_the_results": {"notes": ["Spin–orbit coupling is added to the collinear state by second variation. In r²SCAN the spin moments within atomic spheres are Mn 3.61, Ni1 0.41, Ni3 0.14, As −0.04 μB. The magnetic atoms are taken to be those of Mn.", "The spins lie in the plane at right angles to c. Along c they cost 0.140 meV per magnetic atom more, so K = −0.123 MJ/m³, to within about 0.016 from the k-points and how they are summed.", "In meV per magnetic atom, the energy along a less that along c is made of −0.032 from spin–orbit coupling in second variation with smearing, +0.009 from removing the smearing and −0.116 from the dipolar fields between the atoms (without a sample's shape). Half the change in each element's spin–orbit energy is Mn +0.099, Ni −0.100, Sb +0.004, As −0.041. That splits what two elements cause together equally between them, and would add up to the first part if second order were exact.", "Orbital moments are means over a site's atoms, projected on orthogonalised (Löwdin) atomic orbitals, in second variation, and positive where parallel to the atom's spin.", "As a magnet it has no easy axis, and so no magnetic hardness.", "The elements' parts nearly cancel, so second variation may be far off a self-consistent result.", "The dipolar part is summed over the spin density of the run without spin–orbit coupling. It leaves out each atom's field on itself, taking an atom to be all the points that lie nearest to it.", "In its projected form, r²SCAN sees the spin density only along the direction that is being tested, so a tilt of the spins away from that direction has no exchange field.", "The finest k-mesh has 2,304 points. The directions' energies are summed on it by tetrahedra, which have no smearing but converge more slowly with the k-mesh. The density, the spin and orbital moments and the elements' shares have a Gaussian smearing of 0.1 eV. The PAW data and the cutoff, of 528 eV, are the defaults of the DFT code.", "The remaining notes are on the crystal's structure and ground state.", "The magnetic order is undecided, since the lowest states are too close to rank with confidence."]}, "run_times": {"this_property": ["r²SCAN single point (12 atoms, 288 k-points, spin-polarised): 66 s on 4 vCPUs (Intel Xeon).", "NumPy and SciPy, dipolar sum over the spin density: 11 s on 4 vCPUs (Intel Xeon).", "r²SCAN single point with force-theorem magnetic anisotropy, continued from the converged state (12 atoms, 288 k-points, 2,304-point k-mesh for the non-self-consistent bands, spin-polarised): 6.5 min on 4 vCPUs (Intel Xeon).", "Together these used 31 vCPU-minutes."]}}